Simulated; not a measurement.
{"material": "amorphous Si₅₄Al₂₅B₁₄Ti₇ oxide", "nominal_atomic_percent": {"Al": 8.91, "B": 4.99, "O": 64.35, "Si": 19.25, "Ti": 2.5}, "how_its_cells_were_made": "The learned potential PET-MAD-S 1.6 cooled 6 melts of about 100 atoms (starting temperature 4200 to 4500 K) at 120 K/ps, with its pressure corrected to DFT's, to 45% of their starting temperature, and then to 300 K in a few ps. VASP, in r²SCAN+rVV10 without spin, then relaxed each glass's atoms and volume at 0 K. Springs kept the hot anions from pairing. So fast a quench leaves more disorder than a real glass has, and the composition may really crystallise or unmix.", "cells": 6, "density": {"method": "The volume that VASP's r²SCAN+rVV10 gave after the learned potential's quench.", "known_error": "It was 4% from the measured density (root mean square) in 45 oxide glasses and dense films.", "g_per_cm3": 2.36}, "thermal_conductivity": {"method": "Calculated by the harmonic theory of Allen and Feldman, in r²SCAN+rVV10 without spin, by our plane-wave PAW DFT code. That relaxed each cell's atoms again at its volume, to 0.003 eV/Å, and found its force constants by perturbation theory, at 500 eV and Γ. They were interpolated to 4×4×4 wavevectors, with the long-ranged forces of the Born charges. A mode's diffusivity sums its couplings to the others by the heat flux, and we gave that sum's delta function a Gaussian's standard deviation of 1.5 meV, which is four spacings of the lower half of the modes. The modes have Bose–Einstein statistics, and the structure is frozen at every temperature. Anharmonicity, the long free paths of sound waves, any electrons' heat and a film's interfaces are left out.", "known_error": "It usually reads low, and it failed its check on films. For about 55 bulk oxide glasses at room temperature, it gave a median 0.8 of the measured value, and 0.65 to 1.1 for eight in ten. About a quarter of those were measured as diffusivities, which we multiplied by our own heat capacities. For 19 oxide and nitride films the median was 0.8 too, but that range was 0.5 to 1.6, and it predicted the changes between one laboratory's films no better than assuming none. In–Zn and In–Ga–Zn oxides read 0.45 to 0.75, and no oxide of Hf or Zr could be checked. Other temperatures are nearly unchecked, and the cold values can be much lower still, as Si₃N₄'s was at 100 K.", "numerical_tests": "In tests on three to fourteen oxide cells each, other k-points, a higher cutoff or HSE06 moved the value at 300 K by under 2%. Twice the atoms moved Al₂O₃'s by 2%, and SiO₂'s by −1 ± 8%. VASP's force constants, with our own sum, agreed within 3% in two cells.", "at_300_k_w_per_m_k": 0.857, "its_standard_error_over_the_cells": 0.02, "by_cell_at_300_k_w_per_m_k": {"1": 0.847, "2": 0.837, "3": 0.794, "4": 0.915, "5": 0.871, "6": 0.877}, "thermal_diffusivity_at_300_k_mm2_per_s": 0.479, "by_temperature_w_per_m_k": {"100 K": 0.426, "150 K": 0.593, "200 K": 0.71, "250 K": 0.794, "300 K": 0.857, "400 K": 0.942, "500 K": 0.995, "600 K": 1.03}}, "minimum_thermal_conductivity": {"method": "Cahill and Pohl's formula, for comparison, with the speeds of sound from Voigt's averages of VASP's r²SCAN+rVV10 elastic constants. For those a learned potential proposed how the ions follow a strain.", "known_error": "For about 75 oxides and nitrides, the value at 300 K was a median 1.0 times the measured one, and 0.7 to 1.6 for eight in ten. Such cells' Young's moduli average about a fifth under the measured ones, so the speeds are probably a tenth low.", "longitudinal_and_transverse_speeds_km_per_s": [5.9, 3.43], "at_300_k_w_per_m_k": 1.1, "at_high_temperature_w_per_m_k": 1.2}, "thermodynamics": {"method": "Our harmonic sums over the same r²SCAN+rVV10 modes of our DFT code, at constant volume.", "known_error": "They weren't checked against measurements. They leave out anharmonicity, expansion, the glass transition and the configurational entropy.", "heat_capacity_j_per_g_k": {"100 K": 0.271, "150 K": 0.426, "200 K": 0.556, "250 K": 0.666, "300 K": 0.757, "400 K": 0.895, "500 K": 0.989, "600 K": 1.05}, "vibrational_entropy_at_300_k_j_per_k_and_mole_of_atoms": 14.3, "zero_point_energy_mev_per_atom": 102.0}, "vibrations": {"method": "Our sums over the same harmonic r²SCAN+rVV10 modes and Allen–Feldman diffusivities of our DFT code, with the cells pooled. A participation ratio is 1 where all atoms share a mode's energy equally.", "known_error": "They weren't checked against measurements. In four cells of various glasses, VASP's wavenumbers agreed within about 5 cm⁻¹ (root mean square). So small a cell describes the lowest band poorly, and overstates a localised mode's participation ratio.", "columns": ["per cent of the modes", "their mean diffusivity in mm²/s", "per cent of the conductivity at 300 K", "their mean participation ratio at Γ", "per cent of the infrared intensity at Γ, by the Born charges of every cell"], "by_wavenumber_per_cm": {"0 to 100": [6.0, 0.847, 17.4, 0.45, 0.1], "100 to 200": [11.9, 0.699, 27.7, 0.48, 0.6], "200 to 300": [12.7, 0.555, 21.7, 0.46, 1.7], "300 to 400": [12.6, 0.408, 14.3, 0.45, 4.7], "400 to 500": [10.2, 0.32, 7.8, 0.43, 8.6], "500 to 600": [6.9, 0.269, 3.7, 0.36, 5.5], "600 to 700": [7.2, 0.252, 3.0, 0.3, 5.6], "700 to 800": [7.2, 0.222, 2.1, 0.28, 8.5], "800 to 900": [5.1, 0.143, 0.8, 0.17, 9.0], "900 to 1000": [3.9, 0.113, 0.3, 0.11, 9.7], "1000 to 1100": [6.4, 0.15, 0.5, 0.15, 20.0], "1100 to 1200": [5.9, 0.227, 0.6, 0.16, 13.2], "1200 to 1300": [1.6, 0.17, 0.1, 0.08, 3.5], "1300 to 1400": [1.0, 0.099, 0.0, 0.04, 3.2], "1400 to 1500": [0.9, 0.098, 0.0, 0.03, 4.5], "1500 to 1600": [0.4, 0.081, 0.0, 0.03, 1.2], "1600 to 1700": [0.1, 0.038, 0.0, 0.02, 0.4]}}, "dielectric_response": {"method": "Perturbation theory in r²SCAN+rVV10 by our DFT code, on a shifted 2×2×2 mesh, with the ions' part from the harmonic modes at Γ. One soft mode can dominate that part in a cell, so these are medians over every cell.", "known_error": "These weren't themselves checked against measurements. In 356 oxide cells both constants were a median 2% above those of a method in VASP, whose static constant erred by about 25% against measured oxides. That one was 1.6 to 1.8 times too high for five of nine films with much La or Zr, and only 0.4 to 0.6 of the four highest measured constants, those of Nb₂O₅, SrTa₂O₆, LaLuO₃ and a bismuth borate.", "electronic_dielectric_constant": 2.35, "static_dielectric_constant": 4.81, "mean_born_charges_e": {"Al": 2.72, "B": 2.22, "O": -1.66, "Si": 3.24, "Ti": 3.83}}, "run_times": ["r²SCAN+rVV10 relaxation, perturbation theory with a field and Allen–Feldman sums in our DFT code, 6 runs (98 to 101 atoms): 389 to 513 s each on 16 vCPUs (AMD EPYC)."]}